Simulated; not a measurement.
{"formula": "EuY2Se3", "space_group": "P-3m1", "property": "band gap", "method": {"name": "HSE06, without phonons or spin–orbit coupling", "program": "dft", "known_error": "In our tests HSE06 left no gap in two magnets that are measured to have one of about 1 eV or more."}, "notes": ["The calculation keeps the crystal's symmetry, so it could miss a gap that needs orbitals or charges to order, or atoms to pair.", "The remaining notes are on the crystal's structure and ground state.", "r²SCAN puts Eu's filled 4f levels too high, which narrows the gap of a compound of divalent Eu or closes it, and its volume can be 5% too small."], "caution": "The crystal's structure or ground state is in some doubt; see the notes after the results.", "values": {"band_gap_eV": 0.0}, "structure": {"cell": {"a": 4.126, "c": 10.121}, "sites": [["Eu", "1a", 0, 0, 0], ["Y", "2d", "1/3", "2/3", 0.3433], ["Se", "1b", 0, 0, 0.5], ["Se", "2d", "1/3", "2/3", 0.8208]], "relaxed_in": "r²SCAN+rVV10", "starting_structure": "a calculated one from the Open Quantum Materials Database"}, "ground_state": {"method": "r²SCAN+rVV10", "program": "dft", "energy_above_hull_meV_per_atom": 0, "band_gap_eV": 0.0, "magnetic_order": "ferromagnetic", "kind_of_order_is_decided_in_this_method": false}, "notes_on_the_results": {"notes": ["Neither spin has a gap at the Fermi level in HSE06.", "The remaining notes are on the crystal's structure and ground state.", "The magnetic order is undecided, since the lowest states are too close to rank with confidence.", "r²SCAN+rVV10 can choose the wrong magnetic order in a metal."]}, "run_times": {"this_property": ["HSE06 single point with band energies, 2 runs (6 atoms, 144 k-points, bands at 5 k-points, spin-polarised): 74 to 84 s each on 16 vCPUs (Intel Xeon).", "PBEsol+U single point, 2 runs (6 atoms, 36 k-points, spin-polarised): 5 to 6 s each on 4 vCPUs (Intel Xeon).", "PBEsol+U search for the lowest filling of the orbitals (6 atoms, 36 k-points, spin-polarised, light settings): 10 s on 4 vCPUs (Intel Xeon).", "Together these used 44 vCPU-minutes."]}}